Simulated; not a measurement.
{"formula": "TlFeO3", "space_group": "Pnma", "property": "magnetic ordering temperature, exchange couplings and magnons", "method": {"name": "r²SCAN linear response, with a classical Monte Carlo", "program": "The DFT code and UppASD 6.0.2"}, "notes": ["The spins are turned slightly, with all the electrons free to relax, and the energy is mapped on E = −Σ J e·e over pairs of unit vectors, so a positive J favours parallel spins.", "The magnons are from linear spin-wave theory without anisotropy.", "The response leaves out the U with which the crystal was relaxed.", "The Curie–Weiss temperature is much rougher than an ordering temperature, and can have the wrong sign where couplings compete.", "A coupling's neighbours are the number of such pairs that an atom of its first site has, on average.", "With the same couplings, quantum spins S would have mean-field and Curie–Weiss temperatures (S + 1)/S times as large as these classical ones.", "The values leave out spin–orbit coupling.", "The remaining notes are on the crystal's structure and ground state.", "In our tests on oxides, the gap in r²SCAN with a U missed measured ones by 0.5 eV on average, and was about as often too wide as too narrow.", "r²SCAN+U can choose the wrong magnetic order, or give one to a crystal that really has none."], "caution": "Some of these results are doubtful; see the notes after them.", "values": {"neel_temperature_K": 498, "mean_field_temperature_K": 672, "curie_weiss_temperature_K": -663, "model_keeps_the_order": true, "magnon_bandwidth_meV": 77, "fastest_magnon_speed_km_per_s": 28, "mean_spins_with_what_they_induce_μB": {"Fe": 4.77}, "chief_couplings": [{"pair": "Fe–Fe", "distance_Å": 3.82, "neighbours": 4, "spins": "opposed", "J_meV": -30.1}, {"pair": "Fe–Fe", "distance_Å": 3.91, "neighbours": 2, "spins": "opposed", "J_meV": -23.7}, {"pair": "Fe–Fe", "distance_Å": 5.47, "neighbours": 4, "spins": "parallel", "J_meV": -0.8}, {"pair": "Fe–Fe", "distance_Å": 5.47, "neighbours": 2, "spins": "parallel", "J_meV": -0.4}, {"pair": "Fe–Fe", "distance_Å": 5.47, "neighbours": 4, "spins": "parallel", "J_meV": -0.1}, {"pair": "Fe–Fe", "distance_Å": 7.65, "neighbours": 4, "spins": "parallel", "J_meV": 1.2}]}, "structure": {"cell": {"a": 5.479, "b": 7.826, "c": 5.338}, "sites": [["Tl", "4c", 0.0504, 0.25, 0.4832], ["Fe", "4a", 0, 0, 0], ["O", "4c", 0.4467, 0.25, 0.6125], ["O", "8d", 0.1986, 0.5608, 0.6955]], "relaxed_in": "r²SCAN+U (U = 2.5 eV on Fe)", "starting_structure": "a measured one from the Crystallography Open Database"}, "measured": ["The measured Néel temperature is 560 K, by magnetic measurements (quoted by Presniakov et al., Journal of Physics Condensed Matter, 2006)."], "ground_state": {"method": "r²SCAN+U", "program": "dft", "energy_above_hull_meV_per_atom": 30, "magnetic_order": "antiferromagnetic"}, "notes_on_the_results": {"notes": ["In this calculation it is an insulator, with a gap of 0.34 eV. That is judged on a k-mesh, between whose points so narrow a gap may close.", "All of one atom's couplings add up to: Fe +174 meV. In such a sum each counts as positive where it favours this order. The model fades them out between 7 and 14 Å, and each sum is of the faded ones, though the chief couplings are given whole. In the model, parallel spins lie 173 meV per spin above this order, with the structure held.", "In the model this order is stable against every small turn, so no spiral, canting or other order lies lower.", "The response is on a k-mesh of 108 points, with a smearing of 0.05 eV.", "For Cr, Mn, Fe and Ni, r²SCAN's couplings are usually too strong (judging by Alaei et al., arXiv:2504.15764). Classical spins order too low, which partly hides that in the temperature."]}, "run_times": {"this_property": ["r²SCAN single point (20 atoms, 72 k-points, spin-polarised, light settings): 9 s on 16 vCPUs (AMD EPYC).", "r²SCAN single point with exchange couplings (20 atoms, 108 k-points, spin-polarised): 2.1 min on 16 vCPUs (Intel Xeon).", "UppASD, classical Heisenberg Monte Carlo temperature scan with the model's ground state and spin waves (4 spins and 388 couplings per cell, supercells of some thousands of spins): 1.8 min on 2 vCPUs (AMD EPYC).", "Together these used 40 vCPU-minutes."]}}